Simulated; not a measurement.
{"formula": "Cu2WO4", "space_group": "P-1", "property": "refractive index and optical absorption", "method": {"name": "r²SCAN by independent particles, moved to HSE06's gap, without excitons, local fields, phonons or spin–orbit coupling", "program": "dft", "known_error": "In our tests on 54 crystals with direct gaps over 1.2 eV, it missed the refractive index measured below the gap by 3% on average, while Abbe numbers were about a quarter too high, and absorption near the edge was often only half the measured."}, "notes": ["If p, d or f levels of W form a band edge, spin–orbit coupling mixes them, which can brighten a weak or forbidden transition, though not one that parity forbids, and can shrink the spread between polarisations.", "The onsets share the error of HSE06's gap. In our tests on 25 oxides of early transition metals to which it gave 2 to 4 eV, HSE06 missed the measured gap, mostly an edge of absorption, by 0.4 eV on average, and was usually too wide.", "Coordinates of k are in the reciprocal axes of the conventional cell.", "The remaining notes are on the crystal's structure and ground state.", "r²SCAN binds monovalent Cu in oxides too weakly against divalent Cu and the metal, by about 0.1 eV for each Cu atom in our test against measurement. So it makes Cu₂O unstable against CuO and Cu, though the real one is stable.", "r²SCAN puts Cu's and Ag's filled d levels too high, so such a compound's gap is typically 0.8 to 1.5 eV too narrow, and can close."], "caution": "Some of these results are doubtful; see the notes after them.", "structure": {"cell": {"a": 5.861, "b": 7.891, "c": 8.141, "alpha": 110.18, "beta": 95.09, "gamma": 92.99}, "sites": [["Cu", "1a", 0, 0, 0], ["Cu", "1b", 0, 0, 0.5], ["Cu", "2i", 0.1282, 0.3616, 0.048], ["Cu", "2i", 0.1429, 0.2423, 0.3368], ["Cu", "2i", 0.2192, 0.7041, 0.4013], ["W", "2i", 0.3476, 0.6381, 0.7748], ["W", "2i", 0.4913, 0.0719, 0.82], ["O", "2i", 0.1342, 0.6644, 0.6026], ["O", "2i", 0.139, 0.5417, 0.8756], ["O", "2i", 0.2494, 0.0651, 0.6695], ["O", "2i", 0.28, 0.8216, 0.2472], ["O", "2i", 0.2921, 0.9226, 0.9488], ["O", "2i", 0.4196, 0.287, 0.0085], ["O", "2i", 0.4341, 0.1735, 0.2867], ["O", "2i", 0.4891, 0.4537, 0.6582]], "relaxed_in": "r²SCAN", "starting_structure": "a calculated one from the Materials Project"}, "values": {"refractive_index_at_long_wavelengths": 2.46, "electronic_permittivity": 6.04, "refractive_index_at_589_nm": 2.71, "refractive_index_at_589_nm_by_polarisation": {"at 52° from b": 2.59, "at 38° from a": 2.73, "at 38° from c": 2.81}, "birefringence_at_long_wavelengths": 0.178, "birefringence_at_589_nm": 0.22, "abbe_number": null, "onset_of_direct_absorption_at_1_per_μm_eV": 2.4, "onset_above_band_gap_eV": 0.05, "onset_of_direct_absorption_at_10_per_μm_eV": 2.87, "direct_absorption_at_589_nm_per_μm": 0, "efficiency_of_an_ideal_solar_cell_0.5_μm_thick_by_direct_absorption_percent": 14.4}, "ground_state": {"method": "r²SCAN", "program": "dft", "energy_above_hull_meV_per_atom": 54, "magnetic_order": "none"}, "notes_on_the_results": {"notes": ["Every transition is moved up by 1.05 eV, which makes the least direct gap 2.36 eV, as in HSE06. That is also its band gap, to within 0.02 eV.", "The transition across r²SCAN's least direct gap, at a point near k = (0.06, 0.5, −0.04), is weak: its Kane energy 2|p|²/m is 0.02 eV, as a mean over polarisations. No transition at that point up to 3.0 eV higher has a mean Kane energy of 1 eV.", "Some polarisation reaches 1 per μm at 2.37 eV, and at 2.51 eV all of them do, a spread of 0.13 eV. The first polarisation lies at 31° from c and the last at 4° from a, 76° apart.", "Up to 9 eV, the mean ε₂, smoothed, has peaks of 6.3 at 4.4 eV and 6.0 at 7.4 eV.", "The mean index rises by 0.2870 from 656 to 486 nm, for an Abbe number of 6.0, which doesn't count, since the crystal absorbs at or near those wavelengths.", "Sunlight (AM1.5G) offers 8.2 mA/cm² above the band gap of 2.35 eV, of which a film 500 nm thick on a mirror, with no reflection at its front, absorbs 7.6. With only the radiative loss of a perfect absorber with that gap, a film's efficiency would be 14.4%.", "Spin–orbit coupling, which is left out, narrows the least direct gap by 0.06 eV, and may move the onsets by as much.", "The remaining notes are on the crystal's structure and ground state.", "The crystal's relaxation began in space group P1 with 28 atoms in the primitive cell, and ended within 0.03 Å of the higher symmetry of space group P-1.", "Learned potentials relaxed some other structures of this formula and put them higher, and DFT didn't calculate them, so one may still be lower."]}, "run_times": {"this_property": ["HSE06 single point with band energies (28 atoms, 48 k-points, bands at 4 k-points): 60 s on 32 vCPUs (AMD EPYC).", "r²SCAN single point with independent-particle optics, 2 runs (28 atoms, 48 k-points): 28 s (1 k-point for the optics, 56 empty bands) and 8.6 min (98 empty bands) on 16 vCPUs (AMD EPYC).", "Together these used 2.9 vCPU-hours."]}}